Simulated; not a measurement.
{"formula": "NaVSi2O6", "space_group": "C2/c", "property": "magnetic ground state among collinear orders", "method": {"name": "r²SCAN+U (U = 1 eV on V)", "program": "dft", "known_error": "On oxides and halides with a U in our tests, it told rightly whether a magnet has a net moment or is an antiferromagnet in 158 of 184, missed measured ordered moments by 0.3 μB on average, and gave an order to 10 of 11 that really have none. Its competing phases and elements may have used one too. Put on one zero, their energies agreed within 0.13 meV per atom in nine of ten, but about one magnetic run in fifty ended in another state."}, "notes": ["The moments are spins alone, and a site's is that within a sphere whose radius is about 0.4 of its atom's shortest bond.", "In our tests on oxides, the gap in r²SCAN with a U missed measured ones by 0.5 eV on average, and was about as often too wide as too narrow."], "caution": "Some of these results are doubtful; see the notes after them.", "structure": {"cell": {"a": 9.657, "b": 8.72, "c": 5.303, "beta": 106.69}, "sites": [["Na", "4e", 0, 0.199, 0.25], ["V", "4e", 0, 0.5935, 0.25], ["Si", "8f", 0.2078, 0.091, 0.7581], ["O", "8f", 0.1165, 0.4189, 0.1479], ["O", "8f", 0.1372, 0.2573, 0.6904], ["O", "8f", 0.1475, 0.01, 0.9852]], "relaxed_in": "r²SCAN+U (U = 1 eV on V)", "starting_structure": "a measured one from the Crystallography Open Database"}, "values": {"magnetic_order": "antiferromagnetic", "kind_of_order_is_decided_in_this_method": true, "net_moment_μB_per_formula_unit": 0.0, "site_moments_μB": {"V": [1.52, -1.52]}, "list_of_orders": [{"order": "the ground state's order (spins opposed in all of the V–V pairs at 3.13 Å and all at 5.50 Å)", "energy_meV_per_magnetic_atom": -4.8}, {"order": "spins opposed in all of the V–V pairs at 3.13 Å and half at 5.50 Å", "energy_meV_per_magnetic_atom": -4.6}, {"order": "spins opposed in all of the V–V pairs at 3.13 Å and none at 5.50 Å", "energy_meV_per_magnetic_atom": -4.3}, {"order": "spins opposed in half of the V–V pairs at 3.13 Å and half at 5.50 Å", "energy_meV_per_magnetic_atom": -2.4}, {"order": "parallel spins", "energy_meV_per_magnetic_atom": 0}]}, "measured": ["The measured magnetic order is antiferromagnetic, by Raman scattering, on a powder, at low temperature (Konstantinović et al., arXiv:cond-mat/0210191, 2002).", "A real order can be non-collinear, or repeat over a longer distance than any of the few arrangements that are calculated."], "ground_state": {"method": "r²SCAN+U", "program": "dft", "energy_above_hull_meV_per_atom": 0}, "notes_on_the_results": {"notes": ["By their coarse meshes of k-points, the list's energies can be several meV off.", "Spins are opposed in all of the V–V pairs at 3.11 Å. The spins form alternating (001) layers, 2.5 Å apart.", "This is the lowest state found from 11 collinear starts. The list's distances and energies, per V, are from rougher runs with fewer k-points, on the structure relaxed from parallel spins. With the two compared states relaxed and with the full k-points, this state lies 7.0 meV per V below parallel spins. The list leaves out further states, from −2.1 up.", "The electrons with a U may settle in several states, and this is the lowest that a search found in this cell."]}}